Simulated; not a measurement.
{"formula": "BaNb2O6", "space_group": "Pmma", "property": "electric field gradients and quadrupole couplings", "method": {"name": "r²SCAN", "program": "dft", "known_error": "In our tests on 74 crystals, 83 quadrupole couplings of various elements lay typically 10% from the measured ones, and within 25% four times in five, though small ones can be far off."}, "notes": ["The gradients are for atoms at rest. Vzz is the tensor's principal value of largest size. A coupling is the size of eQVzz/h, for the isotope's tabulated quadrupole moment Q (Stone, IAEA, INDC(NDS)-0833, 2021). A site's number counts its element's sites in the structure's order.", "The remaining notes are on the crystal's structure and ground state.", "A real form can lie above another if it is made at high pressure or temperature. DFT can also misrank two forms, as r²SCAN puts rutile above anatase, and hcp Co above bcc.", "The gap in r²SCAN is typically 20 to 30% too narrow, by our tests."], "structure": {"cell": {"a": 10.506, "b": 3.924, "c": 6.161}, "sites": [["Ba", "2e", 0.25, 0, 0.1828], ["Nb", "4j", 0.0775, 0.5, 0.7147], ["O", "2b", 0, 0.5, 0], ["O", "2f", 0.25, 0.5, 0.844], ["O", "4i", 0.0849, 0, 0.7205], ["O", "4j", 0.1076, 0.5, 0.3968]], "relaxed_in": "r²SCAN", "starting_structure": "a calculated one from the Materials Project"}, "values": {"sites": {"Ba": {"Vzz_1e21_V_per_m2": 5.98, "asymmetry": 0.73, "isotope": "137Ba", "quadrupole_coupling_size_MHz": 34.1, "highest_NQR_line_MHz": 18.5}, "Nb": {"Vzz_1e21_V_per_m2": 7.86, "asymmetry": 0.16, "Vzz_axis": "along a", "isotope": "93Nb", "quadrupole_coupling_size_MHz": 60.8, "highest_NQR_line_MHz": 10.1}, "O1": {"Vzz_1e21_V_per_m2": 2.35, "asymmetry": 0.11, "isotope": "17O", "quadrupole_coupling_size_MHz": 1.45, "highest_NQR_line_MHz": 0.435}, "O2": {"Vzz_1e21_V_per_m2": -3.44, "asymmetry": 0.13, "isotope": "17O", "quadrupole_coupling_size_MHz": 2.13, "highest_NQR_line_MHz": 0.636}, "O3": {"Vzz_1e21_V_per_m2": -1.03, "asymmetry": 0.19, "isotope": "17O", "quadrupole_coupling_size_MHz": 0.636, "highest_NQR_line_MHz": 0.19}, "O4": {"Vzz_1e21_V_per_m2": 1.8, "asymmetry": 0.4, "isotope": "17O", "quadrupole_coupling_size_MHz": 1.11, "highest_NQR_line_MHz": 0.324}}}, "ground_state": {"method": "r²SCAN", "program": "dft", "energy_above_hull_meV_per_atom": 36, "magnetic_order": "none"}, "notes_on_the_results": {"notes": ["By Löwdin's projections, Nb's d orbitals hold 3.01 electrons, and dxy + dx²−y² − (dxz + dyz)/2 − dz² is +0.06, with z along the axis of Vzz. These counts move charge from anions to cations, so they compare only between sites with like neighbours, and to about 0.03 electron. A positive imbalance makes Vzz more positive, but uneven p orbitals, which aren't counted, often outweigh it.", "The remaining notes are on the crystal's structure and ground state.", "The crystal lies 36 meV per atom above another structure of this formula, a measured one (COD 1534920) in space group P2_1/c."]}, "run_times": {"this_property": ["r²SCAN single point with electric field gradients (18 atoms, 144 k-points): 21 s on 4 vCPUs (AMD EPYC).", "r²SCAN single point (18 atoms, 144 k-points): 27 s on 4 vCPUs (Intel Xeon).", "Together these used 3.2 vCPU-minutes."]}}